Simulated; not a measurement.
{"title": "Selective deposition: MoCl₅ [molybdenum pentachloride] on a layer of the inhibitor SiMe₃(NMe₂) [(dimethylamino)trimethylsilane] on bare Cu(110)", "layer": {"each_molecule_binds_by": "SiMe₃(NMe₂) → SiC₅H₁₄N* + ½ H₂", "molecules_in_the_full_cell": 2, "molecules_per_nm2": 1.9, "note": "The layer is taken as given here, whether or not it would form and last at a process's temperature."}, "notation": "A star marks what is bound to the surface, and an inhibitor's group is written as its formula in square brackets.", "series": [{"series": "Selective deposition: MoCl₅ [molybdenum pentachloride] on a layer of SiMe₃(NMe₂) [(dimethylamino)trimethylsilane] on each surface", "what_changes": "the surface"}, {"series": "Selective deposition: each precursor on a layer of SiMe₃(NMe₂) [(dimethylamino)trimethylsilane] on bare Cu(110)", "what_changes": "the precursor"}, {"series": "Selective deposition: MoCl₅ [molybdenum pentachloride] on a layer of each inhibitor on bare Cu(110)", "what_changes": "the inhibitor"}], "method": {"slab": "The slab was cut from the bulk crystal, with 6 atomic layers. The lowest 2 are held at the bulk's places. Learned potentials proposed the layer's packing. For this record DFT relaxed all but the 24 held atoms of the slab's 114 (Cu₇₂Si₂C₁₀H₂₈N₂), in a periodic cell of 10.07 by 10.68 Å at 90° (1.08 nm²) that is 25 Å high. Those atoms and that height are the full layer's.", "dft": "Plane-wave PAW DFT, with a cutoff of 510 eV (around which the plane waves fade out), a 2×2 mesh of k-points shifted from Γ by 0.5 and 0.5 of a step, Gaussian smearing of 0.2 eV and a dipole correction. Each gas is one molecule in a box, at the same cutoff. Structures were converged on r²SCAN+rVV10's own forces, to 0.05 eV/Å, or at worst 0.1, unless a doubt says otherwise, by our optimiser, in which a learned potential only chooses the next point. Each energy is then a single point with a search for lower electronic states, magnetic ones included. The values in optB88-vdW and rev-vdW-DF2 are such single points on r²SCAN+rVV10's structures, and not those methods' own minima or saddles.", "search": "The structures were proposed by the potential PET-MAD (PET-MAD-S 1.6, learned from r²SCAN without spin), with D3(BJ) added. For binding, the whole precursor was dropped on the layer from up to 32 starts, and the lowest were briefly annealed with the layer. A reaction's own start counts as bound too, unless the potential's way in to it has a hump that would hinder it. A lower start behind such a hump is noted, or listed as a reaction if it binds by over 1.8 eV. Each search's energies count from the lowest, in DFT, of a few forms of the layer alone, among them any lower one that it had itself made. These reactions were searched, unless a note says otherwise: the sort that is fastest on the clean face and up to two others, at the roomiest places that the layer leaves, and the likeliest of a few sorts of attack on the inhibitor. For each, the precursor was lowered into the layer from up to 32 starts, held with its bonds half made, and annealed. The lowest structures were climbed to saddles, or scanned along those bonds. Where the top was low, the precursor was also drawn back out by stages, to look for a higher point on its way in. DFT then converged the best path's top and its products, but didn't follow the path between them. A saddle has a negative curvature in DFT along the reacting bonds, and may have soft unstable motions besides. Where none was reached, the top is a structure that springs held, without the springs' energy, which can lie above or below the true saddle. Where the way in has a top too, the values are for the one whose free energy at 500 K is estimated to be higher, and each rate takes whichever is higher by its own method and temperature. A second learned potential also annealed some of the best structures, and its structure is used where DFT found that clearly lower. A lower pose or path, or another reaction altogether, may exist.", "states": "All of these are r²SCAN+rVV10's, unless a key names another method. An atom's number is its place in the cell, and a bonded neighbour is any atom within about 1.3 times the sum of the covalent radii, which at a saddle can be a mere contact. Energies count from the surface before the step, with any arriving gas far away. Atoms' moments are Hirshfeld's. The dipole is the whole cell's, and is positive where its positive end is on top. The room above a site is the mean distance to the inhibitors' nearest heavy atom from points 1.5, 3 and 4.5 Å above it, each counted up to 6 Å. Positions are those of the precursor and the atoms that hold it, with the vacuum along +z.", "rates": "Rates are by transition-state theory, from each named method's energies on r²SCAN+rVV10's structures, with a value for each temperature. The spread is the range of the methods' logarithms. rev-vdW-DF2 and optB88-vdW are close kin, so their agreement shows little. Gases are ideal, with their translation, rigid rotation, symmetry number and spin. Vibrations from the clean face are r²SCAN+rVV10's harmonic ones for the same sort of state without the inhibitor, so they leave out any entropy that crowding takes. Estimated vibrations come from a rule of ours, which turns a gas's rigid motions into soft vibrations and is fitted to calculated ones, so their prefactors are only typical ones. On 919 calculated states, most of them outside that fit, it misses the free energy's thermal part by 12% on average (about 13-fold in a rate at 280 °C), and by far more with bulky ligands, so it's shifted to match a like calculated state where there is one. Every site is taken to cover 0.2 nm², to match the calculated one, to ignore its neighbours and to trap each molecule that strikes it while it's empty. Desorption follows from that by detailed balance. “At once” marks a constant over kT/h, about 10¹³ s⁻¹, where this theory fails and no spread is given. A reaction's rate is how fast an unreacted site is converted for good, if that were its only reaction. A product can fall back until its by-product leaves, or until a further step uses it up, which is assumed to take a second. Only the time that a site spends unreacted is counted, so a rate can exceed that step's. The rate includes the wait for a molecule, so it can't exceed the collisions, and methods that all reach that limit may still differ on the barrier. Tunnelling, other conformers and a weakly bound molecule's free gliding are left out, so the spread isn't the whole error. These are single steps on an ideal face, and not rates of growth."}, "known_errors": ["This method's transition states missed our check against measurements: r²SCAN+rVV10 put 18 of 19, mostly of small molecules on silicon and metals, lower against the gas than experiments do, and was off by 0.38 eV on average (76% of their mean size, or 3.7 decades in a rate at 250 °C), and rev-vdW-DF2 by 0.30 eV (59%). A second check judged r²SCAN+rVV10's mean errors by pass marks that we fixed beforehand. Its measurements are mostly of small molecules, and its desorptions mostly of weakly bound ones, near 200 K. The 55 free-energy barriers to desorption from metals were 22% off, mostly too high, which passes, but is no better than guessing one value for all (rev-vdW-DF2 was 30% off, mostly too low, and misses). Without Au and Ag r²SCAN+rVV10's error is 32%, which would miss. The 31 on bare oxides and graphite were 18% off, which passes (rev-vdW-DF2 was 29% off, and misses). The 20 prefactors of desorption were 1.5 decades off, mostly too high, which only just passes, but is no better than guessing one value for all. The 16 free-energy barriers to a first reaction on metals were 26% off, mostly too low, which misses (rev-vdW-DF2 was 26% off, mostly too low, and misses). The 14 free-energy barriers to a layer's decomposition on metals were 51% off, mostly too high, which misses, and is no better than guessing one value for all (rev-vdW-DF2 was 50% off, and misses). The worst was four times too high, in a perfect layer that left its fragments no free site, and 3 more layers gave no value. The 10 chances that a precursor reacts at a collision were 4.2 decades off, too high in 8, which misses, and is no better than guessing one value for all (rev-vdW-DF2 was 4.0 decades off, too high in 8, and misses). About half of those references are our estimates from the dose that saturates a face, whereas the calculation is for its best site. The 12 chances that H₂ or CH₄ reacts at a collision with a metal were 1.6 decades off, too high in 12, which passes (rev-vdW-DF2 was 1.0 decades off, too high in 10, and passes). The 43 full layers' densities were 27% off, which misses. On metals the outcome was right for 42 of 43 molecules that react on heating, and 18 of 27 that leave whole, which misses. Another 5 of its slowest cases hadn't ended. No rate was checked for a precursor of Mo, Ru or Hf, on a native oxide, or for any precursor on a layer.", "The layer is one packing in a small periodic cell, on an ideal slab, and a missing molecule repeats in every cell. A real layer has a range of gaps, and boundaries and dirt, and can spread aside to make room. A co-reactant can also change it, as by hydrolysing a silane's remaining ligands. So these numbers don't say whether a real film grows. No barrier in a layer has been checked against a measurement.", "Forty cases on layers were searched again, from another seed and with twice the effort. In r²SCAN+rVV10, 76 bound states moved by 0.06 eV on average (5% of the binding), and three were lower by 0.2 to 0.9 eV. 126 reactions' tops moved by 0.15 eV (13% of their mean distance from the gas's level): 12 were lower by 0.2 to 1.3 eV, and 14 higher by 0.2 to 1.0. So the fastest rate at 250 °C moved over a hundredfold on 17 of 75 faces. Both searches share their potentials and their rules for sites, and can miss the same path.", "Outside the rates, energies are electronic ones, extrapolated to no smearing, with no zero-point, thermal or entropy terms and no spin–orbit coupling. They hold for this slab and coverage, and the slab's size wasn't varied for this case.", "These are calculated steps on ideal slabs, and no forecast of whether or where a film grows, even where the methods agree. A rule that we built on such steps called 22 of 50 published cases of selective deposition rightly (44%), where always saying “no selectivity” gets 25."], "on_the_full_layer": {"the_layer_alone": {"room_above_the_roomiest_site_Å": 3.1, "work_function_eV": 3.14, "dipole_e_Å": 0.73}, "binding": {"doubts": ["Some of these results are doubtful; see the notes after them."], "value": {"quantity": "adsorption energy of the whole precursor, which is negative where it binds", "eV": {"r²SCAN+rVV10": -3.89, "optB88-vdW": -2.76, "rev-vdW-DF2": -2.68}, "agreement": "The slab's 3 methods with dispersion agree on the sign, and span 1.21 eV, or 31% of r²SCAN+rVV10's value."}, "held_by": "bonding of its Cl to the face's Cu and bonding of its Mo to the face's Cu", "shortest_distances_Å": {"its Cl to the face's Cu": 2.22}, "height_of_its_Mo_above_the_undisturbed_layer's_highest_heavy_atom_Å": -2.7, "bader_charge_of_the_bound_molecule_e": -1.38, "notes_on_the_results": {"doubts": ["The search moved inhibitors by up to 3.1 Å across the face, and the energies include that. No barrier to those moves was calculated, so the layer may block more than this shows."]}}, "reactions": [{"sort": "scission of its Mo–Cl bond", "equation": "MoCl₅ → MoCl₄* + Cl*", "outcome": "DFT converged a saddle.", "doubts": ["Some of these results are doubtful; see the notes after them."], "values": [{"quantity": "energy of the saddle, from the layer and the gas apart", "eV": {"r²SCAN+rVV10": -3.45, "optB88-vdW": -2.44, "rev-vdW-DF2": -2.36}, "agreement": "The slab's 3 methods with dispersion agree on the sign, and span 1.09 eV, or 32% of r²SCAN+rVV10's value."}, {"quantity": "barrier, from the bound precursor to the saddle", "eV": {"r²SCAN+rVV10": 0.45, "optB88-vdW": 0.32, "rev-vdW-DF2": 0.32}, "agreement": "The slab's 3 methods with dispersion span 0.13 eV, or 29% of r²SCAN+rVV10's value."}, {"quantity": "that top less the same reaction's on the clean face, each from its own reactants apart, in its own cell and at its own best site, which needn't be the same one", "eV": {"r²SCAN+rVV10": 1.48, "optB88-vdW": 1.2, "rev-vdW-DF2": 1.26}, "agreement": "The slab's 3 methods with dispersion agree on the sign, and span 0.28 eV, or 19% of r²SCAN+rVV10's value."}, {"quantity": "reaction energy with all the products on the surface, from the layer and the gas apart", "eV": {"r²SCAN+rVV10": -4.16, "optB88-vdW": -2.99, "rev-vdW-DF2": -2.94}, "agreement": "The slab's 3 methods with dispersion agree on the sign, and span 1.22 eV, or 29% of r²SCAN+rVV10's value."}], "states": [{"state": "the reaction's top", "energy_eV": -3.45, "lengths_Å": {"Mo115–Cl117": 4.41, "Mo115–Cu59": 2.75, "Cl117–Cu55": 3.18}, "height_of_its_Mo_above_the_undisturbed_layer's_highest_heavy_atom_Å": -3.1, "bonded_neighbours_Å": {"Cu55": "11 Cu at 2.46 to 2.54", "Cu59": "11 Cu at 2.46 to 2.59, Mo115 2.75", "Mo115": "Cl116 2.33, Cl119 2.41, Cl120 2.42, Cl118 2.44, Cu70 2.74, Cu59 2.75, Cu67 2.77, Cu71 2.81, Cu68 2.87", "Cl117": "Cu69 2.17"}, "bader_charges_e": {"Cu55": 0.0, "Cu59": -0.04, "Mo115": 1.31, "Cl117": -0.57}, "moments_muB": {"cell": 2.65, "Cu55": 0.0, "Cu59": 0.06, "Mo115": 2.1, "Cl117": 0.0}, "work_function_eV": 4.39, "dipole_e_Å": -0.05}, {"state": "the products on the surface", "energy_eV": -4.16, "lengths_Å": {"Mo115–Cl117": 5.42, "Mo115–Cu59": 2.7, "Cl117–Cu55": 3.75}, "height_of_its_Mo_above_the_undisturbed_layer's_highest_heavy_atom_Å": -3.1, "bonded_neighbours_Å": {"Cu55": "11 Cu at 2.45 to 2.52", "Cu59": "11 Cu at 2.47 to 2.58, Mo115 2.70", "Mo115": "Cl118 2.42, Cl119 2.42, Cl120 2.44, Cl116 2.44, Cu59 2.70, Cu71 2.76, Cu67 2.77, Cu68 2.77, Cu70 2.83", "Cl117": "Cu69 2.21, Cu66 2.28"}, "bader_charges_e": {"Cu55": -0.03, "Cu59": -0.04, "Mo115": 1.23, "Cl117": -0.57}, "moments_muB": {"cell": 2.87, "Cu55": 0.0, "Cu59": 0.07, "Mo115": 2.26, "Cl117": 0.0}, "work_function_eV": 4.21, "dipole_e_Å": 0.06}], "positions_Å": {"the reaction's top": "Cu55 1.25 8.91 10.93; Cu59 3.77 12.45 11.11; Cu61 7.63 10.56 12.36; Cu65 -0.11 14.34 12.52; Cu68 2.46 14.29 12.15; Cu69 2.52 7.10 12.15; Cu70 5.05 10.64 12.17; Cu71 5.04 14.35 12.19; Mo115 3.83 12.42 13.85; Cl116 3.21 10.96 15.55; Cl117 2.20 8.32 13.91; Cl118 6.08 11.50 14.06; Cl119 1.62 13.37 14.02; Cl120 4.74 14.59 14.43"}, "notes_on_the_results": {"doubts": ["Its saddle wasn't followed down to the reactants and the products.", "The search moved inhibitors by up to 3.3 Å across the face, and the energies include that. No barrier to those moves was calculated, so the layer may block more than this shows."]}}], "not_searched": ["No further reaction was searched, since in the learned potential the precursor reacts freely with the face itself."], "note_on_the_rates": "The bound precursor hardly leaves at these temperatures, so its metal is taken up however slowly it then reacts.", "rates": {"celsius": [250, 400, 550], "gas_pressure_Pa": 10, "log10_collisions_with_a_site_per_second": [4.1, 4.1, 4.0], "the_whole_molecule": {"vibrations": "estimated", "entropy_of_adsorption_J_per_mol_K_at_400_C_and_1_bar": -200, "desorption": {"log10_prefactor_per_second_at_400_C": 18.3, "arrhenius_activation_energy_eV_at_400_C": {"r²SCAN+rVV10": 3.81, "rev-vdW-DF2": 2.6, "optB88-vdW": 2.68}, "log10_rate_constant_per_second": {"r²SCAN+rVV10": [-18.5, -10.2, -5.1], "rev-vdW-DF2": [-6.7, -1.1, 2.4], "optB88-vdW": [-7.5, -1.8, 1.9], "spread": [11.8, 9.1, 7.5]}}, "log10_share_of_sites_taken_if_it_did_not_react": {"r²SCAN+rVV10": [0.0, 0.0, 0.0], "rev-vdW-DF2": [0.0, 0.0, 0.0], "optB88-vdW": [0.0, 0.0, 0.0], "spread": [0.0, 0.0, 0.0]}}, "reactions": [{"equation": "MoCl₅ → MoCl₄* + Cl*", "note": "By r²SCAN+rVV10 at 250 °C its product mostly falls back, so its rate rests on the assumed further step, and would be higher if that is quicker.", "vibrations": "from the clean face and estimated", "over_its_transition_state_from_the_bound_molecule": {"log10_prefactor_per_second_at_400_C": 13.2, "arrhenius_activation_energy_eV_at_400_C": {"r²SCAN+rVV10": 0.51, "rev-vdW-DF2": 0.38, "optB88-vdW": 0.38}, "log10_rate_constant_per_second": {"r²SCAN+rVV10": [8.4, 9.4, 10.1], "rev-vdW-DF2": [9.6, 10.4, 10.9], "optB88-vdW": [9.5, 10.3, 10.9], "spread": [1.2, 1.0, 0.8]}}, "log10_reverse_rate_constant_per_second": {"r²SCAN+rVV10": [5.6, 7.1, 8.1], "rev-vdW-DF2": [6.9, 8.1, 8.9], "optB88-vdW": [7.2, 8.4, 9.1], "spread": [1.6, 1.3, 1.0]}, "log10_rate_of_first_reaching_its_product_per_site_per_second": {"r²SCAN+rVV10": [4.1, 4.1, 4.0], "rev-vdW-DF2": [4.1, 4.1, 4.0], "optB88-vdW": [4.1, 4.1, 4.0], "spread": [0.0, 0.0, 0.0]}, "log10_rate_per_site_per_second": {"r²SCAN+rVV10": [2.7, 2.3, 2.0], "rev-vdW-DF2": [2.7, 2.3, 2.0], "optB88-vdW": [2.4, 2.0, 1.8], "spread": [0.3, 0.3, 0.2]}}]}}, "on_the_layer_with_one_molecule_missing": {"the_layer_alone": {"room_above_the_roomiest_site_Å": 5.0, "work_function_eV": 3.5, "dipole_e_Å": 0.55}, "binding": {"doubts": ["Some of these results are doubtful; see the notes after them."], "value": {"quantity": "adsorption energy of the whole precursor, which is negative where it binds", "eV": {"r²SCAN+rVV10": -5.48, "optB88-vdW": -4.1, "rev-vdW-DF2": -4.03}, "agreement": "The slab's 3 methods with dispersion agree on the sign, and span 1.45 eV, or 26% of r²SCAN+rVV10's value."}, "held_by": "bonding of its Cl to the face's Cu and bonding of its Mo to the face's Cu", "shortest_distances_Å": {"its Cl to the face's Cu": 2.23}, "height_of_its_Mo_above_the_undisturbed_layer's_highest_heavy_atom_Å": -2.5, "bader_charge_of_the_bound_molecule_e": -1.35, "notes_on_the_results": {"doubts": ["The search moved inhibitors by up to 2.1 Å across the face, and the energies include that. No barrier to those moves was calculated, so the layer may block more than this shows."]}}, "reactions": [{"sort": "scission of its Mo–Cl bond", "equation": "MoCl₅ → MoCl₄* + Cl*", "outcome": "Its products didn't keep their bonds as DFT relaxed them."}], "not_searched": ["No further reaction was searched, since in the learned potential the precursor reacts freely with the face itself."], "note_on_the_rates": "The bound precursor hardly leaves at these temperatures, so its metal is taken up however slowly it then reacts.", "rates": {"celsius": [250, 400, 550], "gas_pressure_Pa": 10, "log10_collisions_with_a_site_per_second": [4.1, 4.1, 4.0], "the_whole_molecule": {"vibrations": "estimated", "entropy_of_adsorption_J_per_mol_K_at_400_C_and_1_bar": -200, "desorption": {"log10_prefactor_per_second_at_400_C": 18.3, "arrhenius_activation_energy_eV_at_400_C": {"r²SCAN+rVV10": 5.4, "rev-vdW-DF2": 3.95, "optB88-vdW": 4.02}, "log10_rate_constant_per_second": {"r²SCAN+rVV10": [-33.7, -22.1, -14.8], "rev-vdW-DF2": [-19.7, -11.3, -5.9], "optB88-vdW": [-20.5, -11.8, -6.3], "spread": [14.0, 10.8, 8.9]}}, "log10_share_of_sites_taken_if_it_did_not_react": {"r²SCAN+rVV10": [0.0, 0.0, 0.0], "rev-vdW-DF2": [0.0, 0.0, 0.0], "optB88-vdW": [0.0, 0.0, 0.0], "spread": [0.0, 0.0, 0.0]}}}, "notes_on_the_results": {"doubts": ["No reaction with lasting products was found, which doesn't show that there is none."]}}, "run_times": ["annealing of the layer with the learned potential PET-MAD and D3(BJ), 2 runs (93 to 114 atoms): 287 to 329 s each on 16 vCPUs (AMD EPYC, Intel Xeon).", "search for the precursor's poses on the layer with the learned potential PET-MAD and D3(BJ), 2 runs (99 to 120 atoms): 859 to 953 s each on 16 vCPUs (AMD EPYC).", "search for the precursor's reaction in the layer with the learned potential PET-MAD and D3(BJ), 2 runs (99 to 120 atoms): 1,208 to 4,088 s each on 16 vCPUs (AMD EPYC, Intel Xeon).", "r²SCAN+rVV10 relaxation of a molecule in the DFT code, with the learned potential PET-MAD choosing the steps (6 atoms): 102 s on 8 vCPUs (AMD EPYC).", "r²SCAN+rVV10 single point of a molecule in the DFT code, with a search for lower electronic states (6 atoms): 49 s on 8 vCPUs (AMD EPYC).", "r²SCAN+rVV10 relaxation, with the learned potential PET-MAD choosing the steps, 9 runs (93 to 120 atoms): 82 to 2,361 s each on 16 vCPUs (AMD EPYC, Intel Xeon).", "anneals by molecular dynamics, and relaxations with a learned potential, and not DFT, 4 runs (99 to 120 atoms): 82 to 214 s each on one shared H100.", "r²SCAN+rVV10 single point, with a search for lower electronic states, 8 runs (93 to 120 atoms): 313 to 1,118 s each on 16 vCPUs (AMD EPYC, Intel Xeon).", "r²SCAN+rVV10 search for a saddle in the DFT code, with the learned potential PET-MAD choosing the steps, 3 runs (99 to 120 atoms): 667 to 6,304 s each on 16 vCPUs (AMD EPYC, Intel Xeon).", "rev-vdW-DF2 single point, with a search for lower electronic states, 8 runs (93 to 120 atoms): 207 to 496 s each on 16 vCPUs (AMD EPYC, Intel Xeon).", "optB88-vdW single point, with a search for lower electronic states, 8 runs (93 to 120 atoms): 308 to 1,450 s each on 16 vCPUs (AMD EPYC, Intel Xeon).", "rev-vdW-DF2 single point of a molecule in the DFT code, with a search for lower electronic states (6 atoms): 35 s on 8 vCPUs (AMD EPYC).", "optB88-vdW single point of a molecule in the DFT code, with a search for lower electronic states (6 atoms): 52 s on 8 vCPUs (AMD EPYC)."]}